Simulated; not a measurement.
{"series": "On amorphous GaF₃, one Ga atom takes one HCOO after another", "what_changes": "their number", "about": "These values are gathered from the members' own records, and the series may have further members that aren't given here. A pair of members is compared in the methods that have both. The methods disagree on it if two put it in opposite orders, each by more than any stated margin, and it's otherwise too close to tell if one is within that margin. Signs are counted likewise. A percentage is null where the mean size is within the margin. Agreement between methods doesn't show that they're right.", "quantities": [{"quantity": "the energy to take up the last ligand from its acid, in eV", "methods_and_checks": ["A model of a step in thermal atomic layer etching. Materials and reagents are varied systematically, so this pair needn't be a known or workable etch. Each value is the energy of its equation's right side less the left, so a large positive one is a very unfavourable step. What isn't in square brackets is a gas. Each gas is the one written molecule, though some would condense or form dimers, as those of Al and Ga do strongly. Plane-wave PAW DFT, with no zero-point terms. Learned potentials proposed the structures, r²SCAN+rVV10 converged them, and any other method is a single point on those. RPBE has no dispersion term, so can put a state that dispersion binds, as it does a large adsorbed molecule, far too high. This sort missed our check against the temperatures at which chlorosilanes and TiCl₄ begin to etch fluoride powders, which tests only an order. Over 17 cases, the energy of an atom's whole removal from one flat face in r²SCAN+rVV10 put 28 of 38 like pairs (74%) in the measured order, where the mark was 75% and chance gives 50%. Those cases rest on seven slabs, and no other ligand or sort of surface was tested. With two or more ligands on the atom, one search alone can miss a far lower form. "], "members": [{"member": "1", "note": "[surface] + HCOOH → [Ga with 1 HCOO] + HF. Its own record lists a doubt.", "r²SCAN+rVV10": -0.45, "HSE06-D3(BJ)": -0.4, "rev-vdW-DF2": -0.31, "RPBE": 0.19, "ωB97M-V": -0.44}, {"member": "2", "note": "[Ga with 1 HCOO] + HCOOH → [Ga with 2 HCOO] + HF. Its own record lists a doubt.", "r²SCAN+rVV10": -0.28, "HSE06-D3(BJ)": -0.25, "rev-vdW-DF2": -0.21, "RPBE": 0.0, "ωB97M-V": -0.28}, {"member": "3", "note": "[Ga with 2 HCOO] + HCOOH → [Ga with 3 HCOO] + HF. Its own record lists a doubt.", "r²SCAN+rVV10": 0.08, "HSE06-D3(BJ)": 0.05, "rev-vdW-DF2": 0.08, "RPBE": 0.58, "ωB97M-V": 0.03}], "agreement": {"margin": 0.03, "all methods but RPBE": {"on_each_member's_sign": {"agree": 2, "disagree": 0, "too_close_to_tell": 1}, "on_each_pair's_order": {"agree": 3, "disagree": 0}}, "all methods": {"on_each_member's_sign": {"agree": 0, "disagree": 1, "too_close_to_tell": 2}, "on_each_pair's_order": {"agree": 2, "disagree": 1}}, "HSE06-D3(BJ) against r²SCAN+rVV10": {"on_each_member's_sign": {"agree": 3, "disagree": 0}, "on_each_pair's_order": {"agree": 3, "disagree": 0}, "mean_difference": 0.0167, "mean_absolute_difference_as_percent_of_the_mean_size": 13.6, "mean_absolute_difference_in_changes_between_members_as_percent_of_their_mean_size": 15.1}, "rev-vdW-DF2 against r²SCAN+rVV10": {"on_each_member's_sign": {"agree": 3, "disagree": 0}, "on_each_pair's_order": {"agree": 3, "disagree": 0}, "mean_difference": 0.07, "mean_absolute_difference_as_percent_of_the_mean_size": 25.9, "mean_absolute_difference_in_changes_between_members_as_percent_of_their_mean_size": 26.4}, "ωB97M-V against r²SCAN+rVV10": {"on_each_member's_sign": {"agree": 2, "disagree": 0, "too_close_to_tell": 1}, "on_each_pair's_order": {"agree": 3, "disagree": 0}, "mean_difference": -0.0133, "mean_absolute_difference_as_percent_of_the_mean_size": 7.4, "mean_absolute_difference_in_changes_between_members_as_percent_of_their_mean_size": 11.3}, "RPBE against r²SCAN+rVV10": {"on_each_member's_sign": {"agree": 1, "disagree": 1, "too_close_to_tell": 1}, "on_each_pair's_order": {"agree": 2, "disagree": 1}, "mean_difference": 0.473, "mean_absolute_difference_as_percent_of_the_mean_size": 175.3, "mean_absolute_difference_in_changes_between_members_as_percent_of_their_mean_size": 67.9}}}, {"quantity": "the energy for the atom to leave with its ligands, in eV", "methods_and_checks": ["A model of a step in thermal atomic layer etching. Materials and reagents are varied systematically, so this pair needn't be a known or workable etch. Each value is the energy of its equation's right side less the left, so a large positive one is a very unfavourable step. What isn't in square brackets is a gas. Each gas is the one written molecule, though some would condense or form dimers, as those of Al and Ga do strongly. Plane-wave PAW DFT, with no zero-point terms. Learned potentials proposed the structures, r²SCAN+rVV10 converged them, and any other method is a single point on those. RPBE has no dispersion term, so can put a state that dispersion binds, as it does a large adsorbed molecule, far too high. This sort missed our check against the temperatures at which chlorosilanes and TiCl₄ begin to etch fluoride powders, which tests only an order. Over 17 cases, the energy of an atom's whole removal from one flat face in r²SCAN+rVV10 put 28 of 38 like pairs (74%) in the measured order, where the mark was 75% and chance gives 50%. Those cases rest on seven slabs, and no other ligand or sort of surface was tested. With two or more ligands on the atom, one search alone can miss a far lower form. "], "members": [{"member": "1", "note": "[Ga with 1 HCOO] → [vacancy] + GaF₂(HCOO). In r²SCAN+rVV10 the vacancy can heal by 0.1 eV. Its own record lists a doubt.", "r²SCAN+rVV10": 3.08, "HSE06-D3(BJ)": 2.75, "rev-vdW-DF2": 2.38, "RPBE": 1.24, "ωB97M-V": 2.97}, {"member": "2", "note": "[Ga with 2 HCOO] → [vacancy] + GaF(HCOO)₂. In r²SCAN+rVV10 the vacancy can heal by 0.1 eV. Its own record lists a doubt.", "r²SCAN+rVV10": 3.21, "HSE06-D3(BJ)": 2.9, "rev-vdW-DF2": 2.51, "RPBE": 1.28, "ωB97M-V": 3.14}, {"member": "3", "note": "[Ga with 3 HCOO] → [vacancy] + Ga(HCOO)₃. In r²SCAN+rVV10 the vacancy can heal by 0.1 eV. Its own record lists a doubt.", "r²SCAN+rVV10": 3.02, "HSE06-D3(BJ)": 2.79, "rev-vdW-DF2": 2.37, "RPBE": 0.82, "ωB97M-V": 3.02}], "agreement": {"margin": 0.03, "all methods but RPBE": {"on_each_member's_sign": {"agree": 3, "disagree": 0}, "on_each_pair's_order": {"agree": 2, "disagree": 1}}, "all methods": {"on_each_member's_sign": {"agree": 3, "disagree": 0}, "on_each_pair's_order": {"agree": 2, "disagree": 1}}, "HSE06-D3(BJ) against r²SCAN+rVV10": {"on_each_member's_sign": {"agree": 3, "disagree": 0}, "on_each_pair's_order": {"agree": 2, "disagree": 1}, "mean_difference": -0.29, "mean_absolute_difference_as_percent_of_the_mean_size": 9.3, "mean_absolute_difference_in_changes_between_members_as_percent_of_their_mean_size": 52.6}, "rev-vdW-DF2 against r²SCAN+rVV10": {"on_each_member's_sign": {"agree": 3, "disagree": 0}, "on_each_pair's_order": {"agree": 2, "disagree": 0, "too_close_to_tell": 1}, "mean_difference": -0.683, "mean_absolute_difference_as_percent_of_the_mean_size": 22.0, "mean_absolute_difference_in_changes_between_members_as_percent_of_their_mean_size": 26.3}, "ωB97M-V against r²SCAN+rVV10": {"on_each_member's_sign": {"agree": 3, "disagree": 0}, "on_each_pair's_order": {"agree": 2, "disagree": 1}, "mean_difference": -0.06, "mean_absolute_difference_as_percent_of_the_mean_size": 1.9, "mean_absolute_difference_in_changes_between_members_as_percent_of_their_mean_size": 57.9}, "RPBE against r²SCAN+rVV10": {"on_each_member's_sign": {"agree": 3, "disagree": 0}, "on_each_pair's_order": {"agree": 3, "disagree": 0}, "mean_difference": -1.99, "mean_absolute_difference_as_percent_of_the_mean_size": 64.1, "mean_absolute_difference_in_changes_between_members_as_percent_of_their_mean_size": 189.5}}}, {"quantity": "the energy of the whole removal from this site, in eV", "methods_and_checks": ["A model of a step in thermal atomic layer etching. Materials and reagents are varied systematically, so this pair needn't be a known or workable etch. Each value is the energy of its equation's right side less the left, so a large positive one is a very unfavourable step. What isn't in square brackets is a gas. Each gas is the one written molecule, though some would condense or form dimers, as those of Al and Ga do strongly. Plane-wave PAW DFT, with no zero-point terms. Learned potentials proposed the structures, r²SCAN+rVV10 converged them, and any other method is a single point on those. RPBE has no dispersion term, so can put a state that dispersion binds, as it does a large adsorbed molecule, far too high. This sort missed our check against the temperatures at which chlorosilanes and TiCl₄ begin to etch fluoride powders, which tests only an order. Over 17 cases, the energy of an atom's whole removal from one flat face in r²SCAN+rVV10 put 28 of 38 like pairs (74%) in the measured order, where the mark was 75% and chance gives 50%. Those cases rest on seven slabs, and no other ligand or sort of surface was tested. With two or more ligands on the atom, one search alone can miss a far lower form. "], "members": [{"member": "1", "note": "[surface] + HCOOH → [vacancy] + GaF₂(HCOO) + HF. In r²SCAN+rVV10 the vacancy can heal by 0.1 eV. Its own record lists a doubt.", "r²SCAN+rVV10": 2.63, "HSE06-D3(BJ)": 2.35, "rev-vdW-DF2": 2.07, "RPBE": 1.43, "ωB97M-V": 2.54}, {"member": "2", "note": "[surface] + 2 HCOOH → [vacancy] + GaF(HCOO)₂ + 2 HF. In r²SCAN+rVV10 the vacancy can heal by 0.1 eV. Its own record lists a doubt.", "r²SCAN+rVV10": 2.49, "HSE06-D3(BJ)": 2.25, "rev-vdW-DF2": 1.99, "RPBE": 1.47, "ωB97M-V": 2.42}, {"member": "3", "note": "[surface] + 3 HCOOH → [vacancy] + Ga(HCOO)₃ + 3 HF. In r²SCAN+rVV10 the vacancy can heal by 0.1 eV. Its own record lists a doubt.", "r²SCAN+rVV10": 2.37, "HSE06-D3(BJ)": 2.19, "rev-vdW-DF2": 1.93, "RPBE": 1.59, "ωB97M-V": 2.33}], "agreement": {"margin": 0.03, "all methods but RPBE": {"on_each_member's_sign": {"agree": 3, "disagree": 0}, "on_each_pair's_order": {"agree": 3, "disagree": 0}}, "all methods": {"on_each_member's_sign": {"agree": 3, "disagree": 0}, "on_each_pair's_order": {"agree": 0, "disagree": 3}}, "HSE06-D3(BJ) against r²SCAN+rVV10": {"on_each_member's_sign": {"agree": 3, "disagree": 0}, "on_each_pair's_order": {"agree": 3, "disagree": 0}, "mean_difference": -0.233, "mean_absolute_difference_as_percent_of_the_mean_size": 9.3, "mean_absolute_difference_in_changes_between_members_as_percent_of_their_mean_size": 38.5}, "rev-vdW-DF2 against r²SCAN+rVV10": {"on_each_member's_sign": {"agree": 3, "disagree": 0}, "on_each_pair's_order": {"agree": 3, "disagree": 0}, "mean_difference": -0.5, "mean_absolute_difference_as_percent_of_the_mean_size": 20.0, "mean_absolute_difference_in_changes_between_members_as_percent_of_their_mean_size": 46.2}, "ωB97M-V against r²SCAN+rVV10": {"on_each_member's_sign": {"agree": 3, "disagree": 0}, "on_each_pair's_order": {"agree": 3, "disagree": 0}, "mean_difference": -0.0667, "mean_absolute_difference_as_percent_of_the_mean_size": 2.7, "mean_absolute_difference_in_changes_between_members_as_percent_of_their_mean_size": 19.2}, "RPBE against r²SCAN+rVV10": {"on_each_member's_sign": {"agree": 3, "disagree": 0}, "on_each_pair's_order": {"agree": 0, "disagree": 3}, "mean_difference": -1.0, "mean_absolute_difference_as_percent_of_the_mean_size": 40.1, "mean_absolute_difference_in_changes_between_members_as_percent_of_their_mean_size": 161.5}}}]}